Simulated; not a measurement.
{"formula": "CsHgAuS2", "space_group": "Cmme", "property": "effective masses", "method": {"name": "r²SCAN+rVV10 without spin–orbit coupling or phonons, as the bare bands' conductivity masses, averaged over each edge's carriers at 300 K", "program": "The DFT code and BoltzTraP2 26.3.1", "known_error": "In our tests against HSE06 with spin–orbit coupling, r²SCAN's mean masses were 8% off for the electrons of 12 semiconductors and 13% off for the holes of nine, which were mostly too light."}, "notes": ["A carrier's mass is the harmonic mean over directions.", "The distance to the next band is the least at one k-point, among the states within 0.1 eV of the edge.", "Spin–orbit coupling on its heavy atoms can change the masses markedly.", "Coordinates of k are in the reciprocal axes of the conventional cell.", "The remaining notes are on the crystal's structure and ground state.", "The gap in r²SCAN+rVV10 is typically 20 to 30% too narrow, by our tests."], "values": {"electron_mass_mₑ": 0.53, "electron_masses_by_direction_mₑ": {"along b": 0.31, "along a": 0.54, "along c": 1.6}, "electron_density_of_states_mass_mₑ": 0.62, "effective_density_of_conduction_states_at_300_K_per_cm3": 1.2e+19, "conduction_bottom_at": "Γ", "distance_to_the_next_conduction_band_eV": 0.17, "hole_mass_mₑ": 0.81, "hole_masses_by_direction_mₑ": {"along b": 0.67, "along c": 0.71, "along a": 1.2}, "hole_density_of_states_mass_mₑ": 1.1, "effective_density_of_valence_states_at_300_K_per_cm3": 3.1e+19, "valence_top_at": "zone-boundary point k = (0, 0, 0.5)", "distance_to_the_next_valence_band_eV": 0.16}, "structure": {"cell": {"a": 6.638, "b": 13.571, "c": 6.243}, "sites": [["Cs", "4g", 0, 0.25, 0.2633], ["Hg", "4a", 0.25, 0, 0], ["Au", "4d", 0, 0, 0.5], ["S", "8m", 0, 0.1102, 0.7821]], "relaxed_in": "r²SCAN+rVV10", "starting_structure": "a calculated one, made by putting other elements into a structure from the Materials Project or the Crystallography Open Database and relaxing it with the learned potential PET-OMat"}, "ground_state": {"method": "r²SCAN+rVV10", "program": "dft", "energy_above_hull_meV_per_atom": 10, "magnetic_order": "none"}, "run_times": {"this_property": ["r²SCAN+rVV10 single point with band energies (10 atoms, 36 k-points, bands at 42 k-points): 22 s on 4 vCPUs (Intel Xeon).", "r²SCAN+rVV10 single point with band energies, 5 runs (10 atoms, 36 k-points): from 9 s (bands at 138 k-points) to 25 s (bands at 320 k-points) on 16 vCPUs, summing to 76 s.", "BoltzTraP2, band interpolation and Boltzmann transport (10 atoms, 5 bands, 641 irreducible k-points): 16 s on 4 vCPUs (Intel Xeon).", "Together these used 23 vCPU-minutes."]}}